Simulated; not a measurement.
{"series": "Core levels after adsorption of the compounds MCl4 on bare Si₀.₅Ge₀.₅(100), with buckled dimers (p(2×2))", "what_changes": "the central atom M", "about": "These values are gathered from the members' own records, and the series may have further members that aren't given here. A pair of members is compared in the methods that have both. The methods disagree on it if two put it in opposite orders, each by more than any stated margin, and it's otherwise too close to tell if one is within that margin. Signs are counted likewise. A percentage is null where the mean size is within the margin. Agreement between methods doesn't show that they're right.", "quantities": [{"quantity": "shift of the named atom's line from the free molecule's, in eV", "methods_and_checks": ["Plane-wave PAW DFT in VASP 6.6.1, as the difference of total energies with and without a core hole, corrected on a surface for the hole's periodic images. Each functional takes the same structure, which r²SCAN+rVV10 in our DFT code relaxed, mostly from a learned potential's proposal. Each element's binding energies are tied to one measured line, so the functionals' agreement on their size shows little, and it's their changes between members that test them. The runs have a frozen core, and on our test molecules r²SCAN's 2p shifts of Al, Si, P and S were on average 6 to 7% larger than all-electron PySCF's, by up to 0.6 eV, and some metals' were off by as large a share or more. A small shift whose initial- and final-state parts nearly cancel can be off by a larger one. A member with unlike atoms of an element gives the sort that its note names. Unless the quantity names an element, that atom can be of another element from one member to the next, as the one that binds comes first. Outside metals each face has its own zero, its vacuum level, so a change of binding energy between faces includes that of their potentials, and spectra wouldn't show it as it stands. Members can differ in their site and coverage, and their own records have the known errors."], "members": [{"member": "ZrCl4", "note": "3d5/2 of Zr in ZrCl4, bonded to 4 Cl, and to 2 Ge of the surface; counted from free ZrCl4's Zr bonded to 4 Cl; its own record has a doubt; its sort is unchecked against measurements. Its energy was slow to settle, probably as electrons drifted into a level that the hole pulls down, so every functional's value may include some or all of that transfer.", "r²SCAN": -2.73, "HSE06": -2.74, "PBEsol": -2.79}, {"member": "HfCl4", "note": "4f7/2 of Hf in HfCl4, bonded to 4 Cl, and to 2 Ge of the surface; counted from free HfCl4's Hf bonded to 4 Cl; its own record has a doubt; its sort is unchecked against measurements. Its energy was slow to settle, probably as electrons drifted into a level that the hole pulls down, so every functional's value may include some or all of that transfer.", "r²SCAN": -2.16, "HSE06": -2.16, "PBEsol": -2.24}], "agreement": {"margin": 0.1, "all methods": {"on_each_member's_sign": {"agree": 2, "disagree": 0}, "on_each_pair's_order": {"agree": 1, "disagree": 0}}, "HSE06 against r²SCAN": {"on_each_member's_sign": {"agree": 2, "disagree": 0}, "on_each_pair's_order": {"agree": 1, "disagree": 0}, "mean_difference": -0.005, "mean_absolute_difference_as_percent_of_the_mean_size": 0.2, "mean_absolute_difference_in_changes_between_members_as_percent_of_their_mean_size": 1.8}, "PBEsol against r²SCAN": {"on_each_member's_sign": {"agree": 2, "disagree": 0}, "on_each_pair's_order": {"agree": 1, "disagree": 0}, "mean_difference": -0.07, "mean_absolute_difference_as_percent_of_the_mean_size": 2.9, "mean_absolute_difference_in_changes_between_members_as_percent_of_their_mean_size": 3.5}}}, {"quantity": "Cl 2p3/2 binding energy from the clean face's vacuum level, in eV", "methods_and_checks": ["Plane-wave PAW DFT in VASP 6.6.1, as the difference of total energies with and without a core hole, corrected on a surface for the hole's periodic images. Each functional takes the same structure, which r²SCAN+rVV10 in our DFT code relaxed, mostly from a learned potential's proposal. Each element's binding energies are tied to one measured line, so the functionals' agreement on their size shows little, and it's their changes between members that test them. The runs have a frozen core, and on our test molecules r²SCAN's 2p shifts of Al, Si, P and S were on average 6 to 7% larger than all-electron PySCF's, by up to 0.6 eV, and some metals' were off by as large a share or more. A small shift whose initial- and final-state parts nearly cancel can be off by a larger one. A member with unlike atoms of an element gives the sort that its note names. Unless the quantity names an element, that atom can be of another element from one member to the next, as the one that binds comes first. Outside metals each face has its own zero, its vacuum level, so a change of binding energy between faces includes that of their potentials, and spectra wouldn't show it as it stands. Members can differ in their site and coverage, and their own records have the known errors."], "members": [{"member": "ZrCl4", "note": "2p3/2 of Cl in ZrCl4, bonded to Zr, and to Si of the surface; its sort is unchecked against measurements", "r²SCAN": 204.64, "HSE06": 204.6, "PBEsol": 204.52}, {"member": "HfCl4", "note": "2p3/2 of Cl in HfCl4, bonded to Hf, and to Si of the surface; its sort is unchecked against measurements", "r²SCAN": 204.74, "HSE06": 204.69, "PBEsol": 204.63}], "agreement": {"margin": 0.1, "all methods": {"on_each_member's_sign": {"agree": 2, "disagree": 0}, "on_each_pair's_order": {"agree": 0, "disagree": 0, "too_close_to_tell": 1}}, "HSE06 against r²SCAN": {"on_each_member's_sign": {"agree": 2, "disagree": 0}, "on_each_pair's_order": {"agree": 0, "disagree": 0, "too_close_to_tell": 1}, "mean_difference": -0.045, "mean_absolute_difference_as_percent_of_the_mean_size": 0.0, "mean_absolute_difference_in_changes_between_members_as_percent_of_their_mean_size": 10.0}, "PBEsol against r²SCAN": {"on_each_member's_sign": {"agree": 2, "disagree": 0}, "on_each_pair's_order": {"agree": 0, "disagree": 0, "too_close_to_tell": 1}, "mean_difference": -0.115, "mean_absolute_difference_as_percent_of_the_mean_size": 0.1, "mean_absolute_difference_in_changes_between_members_as_percent_of_their_mean_size": 10.0}}}, {"quantity": "shift from the substrate's own line, of a surface atom that the species has changed, in eV", "methods_and_checks": ["Plane-wave PAW DFT in VASP 6.6.1, as the difference of total energies with and without a core hole, corrected on a surface for the hole's periodic images. Each functional takes the same structure, which r²SCAN+rVV10 in our DFT code relaxed, mostly from a learned potential's proposal. Each element's binding energies are tied to one measured line, so the functionals' agreement on their size shows little, and it's their changes between members that test them. The runs have a frozen core, and on our test molecules r²SCAN's 2p shifts of Al, Si, P and S were on average 6 to 7% larger than all-electron PySCF's, by up to 0.6 eV, and some metals' were off by as large a share or more. A small shift whose initial- and final-state parts nearly cancel can be off by a larger one. A member with unlike atoms of an element gives the sort that its note names. Unless the quantity names an element, that atom can be of another element from one member to the next, as the one that binds comes first. Outside metals each face has its own zero, its vacuum level, so a change of binding energy between faces includes that of their potentials, and spectra wouldn't show it as it stands. Members can differ in their site and coverage, and their own records have the known errors."], "members": [{"member": "ZrCl4", "note": "2p3/2 of surface Si bonded to Si and 2 Ge, and to Cl of the species; its sort is unchecked against measurements", "r²SCAN": 0.67, "HSE06": 0.73, "PBEsol": 0.6}, {"member": "HfCl4", "note": "2p3/2 of surface Si bonded to Si and 2 Ge, and to Cl of the species; its sort is unchecked against measurements", "r²SCAN": 0.67, "HSE06": 0.74, "PBEsol": 0.6}], "agreement": {"margin": 0.1, "all methods": {"on_each_member's_sign": {"agree": 2, "disagree": 0}, "on_each_pair's_order": {"agree": 0, "disagree": 0, "too_close_to_tell": 1}}, "HSE06 against r²SCAN": {"on_each_member's_sign": {"agree": 2, "disagree": 0}, "on_each_pair's_order": {"agree": 0, "disagree": 0, "too_close_to_tell": 1}, "mean_difference": 0.065, "mean_absolute_difference_as_percent_of_the_mean_size": 9.7, "mean_absolute_difference_in_changes_between_members_as_percent_of_their_mean_size": null}, "PBEsol against r²SCAN": {"on_each_member's_sign": {"agree": 2, "disagree": 0}, "on_each_pair's_order": {"agree": 0, "disagree": 0, "too_close_to_tell": 1}, "mean_difference": -0.07, "mean_absolute_difference_as_percent_of_the_mean_size": 10.4, "mean_absolute_difference_in_changes_between_members_as_percent_of_their_mean_size": null}}}]}